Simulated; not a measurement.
{"formula": "Sr3MgNb2O9", "space_group": "P-3m1", "property": "large polarons", "method": {"name": "r²SCAN, by Fröhlich's model and Feynman's solution of it, from the band masses, the Born charges and the vibrations at Γ", "program": "dft", "known_error": "In our tests on six simple semiconductors and halides, the electrons' coupling lay within 20% of the value that follows from measurements in five (listed by Devreese, arXiv:cond-mat/0004497) and was half of it in CuCl (whose measured phonon we took from memory), and holes, edges of d or f bands and compounds of Pb, Bi or Po weren't tested."}, "notes": ["Masses are in electron masses, at the polar phonons' energy from each band edge, and α is the Fröhlich coupling. The model leaves out short-range forces, which can trap a carrier whatever its α.", "The remaining notes are on the crystal's structure and ground state.", "In a wide-gap oxide of Ti, V, Nb, Ta, Mo or W, the gap in r²SCAN is typically 0 to 15% below the measured edge of absorption, by our tests."], "caution": "Some of these results are doubtful; see the notes after them.", "values": {"electron_frohlich_coupling": null, "electron_polaron_binding_meV": null, "electron_polaron_mass_m_e": null, "hole_frohlich_coupling": null, "hole_polaron_binding_meV": null, "hole_polaron_mass_m_e": null, "mean_longitudinal_polar_phonon_meV": null}, "structure": {"cell": {"a": 5.66, "c": 6.948}, "sites": [["Sr", "1a", 0, 0, 0], ["Sr", "2d", "1/3", "2/3", 0.3323], ["Mg", "1b", 0, 0, 0.5], ["Nb", "2d", "1/3", "2/3", 0.8189], ["O", "3e", 0.5, 0, 0], ["O", "6i", 0.169, 0.831, 0.6717]], "relaxed_in": "r²SCAN", "starting_structure": "a calculated one, made by putting other elements into a structure from the Materials Project or the Crystallography Open Database and relaxing it with the learned potential PET-OMat"}, "ground_state": {"method": "r²SCAN", "program": "dft", "energy_above_hull_meV_per_atom": 11, "magnetic_order": "none"}, "notes_on_the_results": {"notes": ["A vibration at Γ is imaginary, at 40i cm⁻¹, so the crystal would distort. That vibration's kinetic energy is 100% O.", "ε∞ is 4.25. What follows is for the undistorted crystal, and leaves out any vibration that stays imaginary with the long wave's own field. By the others, 1/ε∞ − 1/ε₀, as a mean over directions, is 0.218. The longitudinal polar modes that screen most lie between 26 and 99 meV. One mean stands for them only roughly. Of all this, only ε∞ counts as a value.", "Electrons, at Γ: the conductivity mass is 0.78, and α uses ⟨√m⟩² = 0.79. Summed over the polar modes, α is 2.92, and with a mean phonon of 65 meV the length √(ħ/2mω) is 8.6 Å. The polaron is bound by 197 meV, and its mass is 1.4. None of these numbers for the electrons counts as a value, since the crystal would distort.", "Holes, at A: the conductivity mass is 1.9, and α uses ⟨√m⟩² = 1.7, over 3 bands. Summed over the polar modes, α is 4.33, and with a mean phonon of 65 meV the length √(ħ/2mω) is 5.8 Å. The polaron is bound by 298 meV, and its mass is 5.7. The bands' mixing, which is left out, would make the polaron heavier. By direction and band, the masses run from about 0.87 to 8.6 or more, so one mass stands for them only roughly. So heavy a carrier, with so short a length, may really be a small polaron, which this model doesn't describe. None of these numbers for the holes counts as a value, since the crystal would distort.", "The remaining notes are on the crystal's structure and ground state.", "The crystal lies 11 meV per atom above another structure of this formula, one from our own calculations in space group P-3c1."]}, "run_times": {"this_property": ["r²SCAN DFPT Γ-point phonons, permittivity and Born charges with their ground state (15 atoms, 4×4×4 k-mesh, further k-points of its own for the field's response): 31 s on 16 vCPUs (AMD EPYC).", "r²SCAN DFPT Γ-point phonons with their ground state (15 atoms, 243 k-points): 55 s on 16 vCPUs (AMD EPYC).", "r²SCAN single point with band energies, 2 runs (15 atoms, 4×4×4 k-mesh, bands at 56 k-points): 16 to 20 s each on 4 vCPUs (AMD EPYC).", "Together these used 25 vCPU-minutes."]}}